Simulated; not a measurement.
{"formula": "Ag2CrO4", "space_group": "Fd-3m", "property": "Seebeck coefficient against doping and temperature", "of": {"carriers": "holes"}, "method": {"name": "Boltzmann equation at a constant relaxation time, on HSE06's bands with spin–orbit coupling, as our own script fitted them to its levels and r²SCAN's", "program": "The DFT code and BoltzTraP2 26.3.1", "known_error": "In our only tests with gaps over 1 eV in r²SCAN, on three oxides and TiCoSb, whose gaps reach 2.2 eV, it fell short of all 14 measured coefficients, typically by a third."}, "notes": ["BoltzTraP2 interpolated the bands from 56 k-points that symmetry leaves distinct, and misses further points near the edges by about 2 meV.", "Each mass is that of one parabolic band with as many holes and the same conductivity or Seebeck coefficient.", "While one sign of carrier conducts, the coefficient depends on how the relaxation time changes with energy, and not on its length. The second set of values has scattering in proportion to the density of states, which in doped crystals missed measurements by more, nearly always falling short, and sometimes had the wrong sign.", "Doping only moves the Fermi level in the static crystal's bands, which is crude at 10²¹ per cm³. Phonon drag and polarons are left out, and whether the crystal can be so doped or so heated isn't calculated.", "The remaining notes are on the crystal's structure and ground state.", "The gap in r²SCAN is typically 20 to 30% too narrow, by our tests."], "caution": "Some of these results are doubtful; see the notes after them.", "structure": {"origin_choice": 2, "cell": {"a": 8.991}, "sites": [["Ag", "16c", 0, 0, 0], ["Cr", "8b", 0.375, 0.375, 0.375], ["O", "32e", 0.2686, 0.2686, 0.2686]], "relaxed_in": "r²SCAN", "starting_structure": "a guess, made by putting other elements into another crystal's structure, and relaxing or resizing it with learned potentials"}, "values": {"net_doping_per_cm3": [1e+18, 1e+19, 1e+20, 1e+21], "seebeck_coefficient_microvolt_per_K": {"300 K": [579, 384, 212, 103], "600 K": [730, 533, 340, 173], "900 K": [798, 600, 403, 217]}, "seebeck_coefficient_with_scattering_by_density_of_states_microvolt_per_K": {"300 K": [479, 283, 110, 36], "600 K": [606, 409, 219, 79], "900 K": [688, 490, 295, 125]}, "conductivity_over_relaxation_time_1e18_per_ohm_m_s": {"300 K": [0.016, 0.16, 1.5, 13], "600 K": [0.013, 0.13, 1.3, 11], "900 K": [0.011, 0.11, 1.0, 9.7]}, "fermi_level_below_the_valence_band_top_eV": {"300 K": [-0.1, -0.04, 0.03, 0.14], "600 K": [-0.28, -0.16, -0.04, 0.11], "900 K": [-0.5, -0.32, -0.14, 0.06]}, "conductivity_mass_in_electron_masses": {"300 K": [1.8, 1.8, 1.9, 2.2], "600 K": [2.2, 2.2, 2.2, 2.5], "900 K": [2.7, 2.7, 2.7, 2.9]}, "seebeck_mass_in_electron_masses": {"300 K": [1.9, 2.0, 2.3, 3.7], "600 K": [3.1, 3.1, 3.3, 3.8], "900 K": [3.5, 3.5, 3.6, 3.7]}, "highest_power_factor_over_relaxation_time_1e10_W_per_m_K2_s": {"300 K": 14, "600 K": 34, "900 K": 46}, "doping_at_that_power_factor_per_cm3": {"300 K": 1e+21, "600 K": 1e+21, "900 K": 1e+21}, "seebeck_coefficient_at_that_power_factor_microvolt_per_K": {"300 K": 103, "600 K": 173, "900 K": 217}, "gap_of_these_bands_eV": 2.42}, "ground_state": {"method": "r²SCAN", "program": "dft", "energy_above_hull_meV_per_atom": 0, "magnetic_order": "none"}, "notes_on_the_results": {"notes": ["The bands are r²SCAN's, corrected by a fit to HSE06's own levels at 34 k-points. Near the edges the fit misses a point that is left out of it by about 1 meV, on average.", "The bands have a gap of 2.42 eV, against a gap of 1.43 eV in r²SCAN with spin–orbit coupling.", "Within 0.3 eV of their top, the valence bands have maxima at Γ (one valley) and at Γ (one valley, shared by 2 bands, 0.08 eV lower).", "The highest power factor is sought among the dopings of 10¹⁷ to 10²¹ per cm³ that give the coefficient the carriers' own sign, and leave the Fermi level within 0.5 eV of the gap. At 300, 600 and 900 K it is still rising at one of those limits."]}, "run_times": {"this_property": ["r²SCAN+SOC single point with band energies, 2 runs (14 atoms, 4×4×4 k-mesh): 9 s (bands at 16 k-points) and 22 s (bands at 60 k-points) on 16 vCPUs (Intel Xeon).", "r²SCAN+SOC single point with band energies, 3 runs (14 atoms, 4×4×4 k-mesh): from 16 s (bands at 5 k-points) to 27 s (bands at 4 k-points) on 4 vCPUs (Intel Xeon), summing to 65 s.", "Gaussian-process model of a hybrid's correction to the bands, 3 runs: 1 to 2 s each on 4 vCPUs, summing to 4 s.", "HSE06+SOC single point with band energies, 3 runs (14 atoms, 3×3×3 k-mesh, light settings): from 40 s (bands at 9 k-points) to 51 s (bands at 12 k-points) on 16 vCPUs (AMD EPYC), summing to 2.4 min.", "BoltzTraP2, band interpolation and Boltzmann transport (14 atoms, 13 bands, 56 irreducible k-points): 6 s on 4 vCPUs (Intel Xeon).", "BoltzTraP2, band interpolation and search for valleys (14 atoms, 13 bands, 56 irreducible k-points): 2 s on 4 vCPUs (Intel Xeon).", "Together these used 51 vCPU-minutes."]}}